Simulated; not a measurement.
{"series": "Ions by the loss of Cl from RuCpCl(CO)ₙ, in the gas", "what_changes": "the number of CO ligands, n", "about": "These values are gathered from the members' own records, and the series may have further members that aren't given here. A pair of members is compared in the methods that have both. The methods disagree on it if two put it in opposite orders, each by more than any stated margin, and it's otherwise too close to tell if one is within that margin. Signs are counted likewise. A percentage is null where the mean size is within the margin. Agreement between methods doesn't show that they're right.", "quantities": [{"quantity": "the threshold at 0 K of dissociative attachment, with the electron on what is lost, in eV", "methods_and_checks": ["A threshold is the least energy that an electron has to bring for the parts at rest, with no barrier or resonance calculated, and a negative one means that the step gives out energy. Single points in PySCF, in a triple-zeta basis with diffuse functions (quadruple zeta for CCSD(T)), on ωB97X-D3(BJ) structures, with a shared spin–orbit shift and, unless the value is vertical, zero-point energy. A member may never have been made. Each ion has the lowest form that any start reached. Other isomers weren't searched for, and may lie lower. Thresholds of attachment aren't checked against measurements."], "members": [{"member": "e⁻ + RuCpCl → RuCp + Cl⁻", "ωB97M-V": 1.26, "PBE0-D3(BJ)": 1.37, "r²SCAN-D4": 1.52, "B2GP-PLYP-D3(BJ)": 1.5, "CCSD(T)": 1.55}, {"member": "e⁻ + RuCpCl(CO) → RuCp(CO) + Cl⁻", "ωB97M-V": 0.46, "PBE0-D3(BJ)": 0.51, "r²SCAN-D4": 0.57, "B2GP-PLYP-D3(BJ)": 0.66}, {"member": "e⁻ + RuCpCl(CO)2 → RuCp(CO)2 + Cl⁻", "ωB97M-V": -0.21, "PBE0-D3(BJ)": -0.23, "r²SCAN-D4": -0.26, "B2GP-PLYP-D3(BJ)": -0.17}], "agreement": {"margin": 0.05, "all methods": {"on_each_member's_sign": {"agree": 3, "disagree": 0}, "on_each_pair's_order": {"agree": 3, "disagree": 0}}, "PBE0-D3(BJ) against ωB97M-V": {"on_each_member's_sign": {"agree": 3, "disagree": 0}, "on_each_pair's_order": {"agree": 3, "disagree": 0}, "mean_difference": 0.0467, "mean_absolute_difference_as_percent_of_the_mean_size": 9.3, "mean_absolute_difference_in_changes_between_members_as_percent_of_their_mean_size": 8.8}, "r²SCAN-D4 against ωB97M-V": {"on_each_member's_sign": {"agree": 3, "disagree": 0}, "on_each_pair's_order": {"agree": 3, "disagree": 0}, "mean_difference": 0.107, "mean_absolute_difference_as_percent_of_the_mean_size": 21.8, "mean_absolute_difference_in_changes_between_members_as_percent_of_their_mean_size": 21.1}, "B2GP-PLYP-D3(BJ) against ωB97M-V": {"on_each_member's_sign": {"agree": 3, "disagree": 0}, "on_each_pair's_order": {"agree": 3, "disagree": 0}, "mean_difference": 0.16, "mean_absolute_difference_as_percent_of_the_mean_size": 24.9, "mean_absolute_difference_in_changes_between_members_as_percent_of_their_mean_size": 13.6}}}, {"quantity": "the threshold at 0 K of dissociative ionisation, in eV", "methods_and_checks": ["A threshold is the least energy that an electron has to bring for the parts at rest, with no barrier or resonance calculated, and a negative one means that the step gives out energy. Single points in PySCF, in a triple-zeta basis with diffuse functions (quadruple zeta for CCSD(T)), on ωB97X-D3(BJ) structures, with a shared spin–orbit shift and, unless the value is vertical, zero-point energy. A member may never have been made. Each ion has the lowest form that any start reached. Other isomers weren't searched for, and may lie lower. The check that follows covers only the members that are marked as within it. On 16 measured thresholds of dissociative ionisation (of halomethanes, three hydrides and three carbonyls), ωB97M-V is off by a mean of 0.25 eV (2.1%), which passes the limit of 3% that was set beforehand, as do its trends."], "members": [{"member": "e⁻ + RuCpCl → RuCp⁺ + Cl + 2 e⁻", "ωB97M-V": 10.58, "PBE0-D3(BJ)": 10.62, "r²SCAN-D4": 10.82, "B2GP-PLYP-D3(BJ)": 10.61, "CCSD(T)": 10.72}, {"member": "e⁻ + RuCpCl(CO) → RuCp(CO)⁺ + Cl + 2 e⁻", "ωB97M-V": 10.44, "PBE0-D3(BJ)": 10.53, "r²SCAN-D4": 10.73, "B2GP-PLYP-D3(BJ)": 10.53}, {"member": "e⁻ + RuCpCl(CO)2 → RuCp(CO)2⁺ + Cl + 2 e⁻", "ωB97M-V": 10.15, "PBE0-D3(BJ)": 10.23, "r²SCAN-D4": 10.37, "B2GP-PLYP-D3(BJ)": 10.23}], "agreement": {"margin": 0.05, "all methods": {"on_each_member's_sign": {"agree": 3, "disagree": 0}, "on_each_pair's_order": {"agree": 3, "disagree": 0}}, "PBE0-D3(BJ) against ωB97M-V": {"on_each_member's_sign": {"agree": 3, "disagree": 0}, "on_each_pair's_order": {"agree": 3, "disagree": 0}, "mean_difference": 0.07, "mean_absolute_difference_as_percent_of_the_mean_size": 0.7, "mean_absolute_difference_in_changes_between_members_as_percent_of_their_mean_size": 11.6}, "r²SCAN-D4 against ωB97M-V": {"on_each_member's_sign": {"agree": 3, "disagree": 0}, "on_each_pair's_order": {"agree": 3, "disagree": 0}, "mean_difference": 0.25, "mean_absolute_difference_as_percent_of_the_mean_size": 2.4, "mean_absolute_difference_in_changes_between_members_as_percent_of_their_mean_size": 16.3}, "B2GP-PLYP-D3(BJ) against ωB97M-V": {"on_each_member's_sign": {"agree": 3, "disagree": 0}, "on_each_pair's_order": {"agree": 3, "disagree": 0}, "mean_difference": 0.0667, "mean_absolute_difference_as_percent_of_the_mean_size": 0.6, "mean_absolute_difference_in_changes_between_members_as_percent_of_their_mean_size": 14.0}}}, {"quantity": "the threshold at 0 K of dissociative attachment, with the electron on what remains, in eV", "methods_and_checks": ["A threshold is the least energy that an electron has to bring for the parts at rest, with no barrier or resonance calculated, and a negative one means that the step gives out energy. Single points in PySCF, in a triple-zeta basis with diffuse functions (quadruple zeta for CCSD(T)), on ωB97X-D3(BJ) structures, with a shared spin–orbit shift and, unless the value is vertical, zero-point energy. A member may never have been made. Each ion has the lowest form that any start reached. Other isomers weren't searched for, and may lie lower. Thresholds of attachment aren't checked against measurements."], "members": [{"member": "e⁻ + RuCpCl → RuCp⁻ + Cl", "note": "The methods disagree on the spin of RuCp⁻: in CCSD(T) the triplet, at the neutral's structure, is 0.06 eV below the relaxed quintet that is given, in electronic energy. The methods disagree on the spin of RuCp⁻: the triplet is lower in B2GP-PLYP-D3(BJ), by up to 0.09 eV. The relaxed RuCp⁻ is taken as the quintet in every method.", "ωB97M-V": 4.37, "PBE0-D3(BJ)": 4.33, "r²SCAN-D4": 4.39, "B2GP-PLYP-D3(BJ)": 4.62, "CCSD(T)": 4.52}, {"member": "e⁻ + RuCpCl(CO) → RuCp(CO)⁻ + Cl", "ωB97M-V": 2.95, "PBE0-D3(BJ)": 2.83, "r²SCAN-D4": 2.8, "B2GP-PLYP-D3(BJ)": 2.77}, {"member": "e⁻ + RuCpCl(CO)2 → RuCp(CO)2⁻ + Cl", "ωB97M-V": 1.65, "PBE0-D3(BJ)": 1.52, "r²SCAN-D4": 1.46, "B2GP-PLYP-D3(BJ)": 1.18}], "agreement": {"margin": 0.05, "all methods": {"on_each_member's_sign": {"agree": 3, "disagree": 0}, "on_each_pair's_order": {"agree": 3, "disagree": 0}}, "PBE0-D3(BJ) against ωB97M-V": {"on_each_member's_sign": {"agree": 3, "disagree": 0}, "on_each_pair's_order": {"agree": 3, "disagree": 0}, "mean_difference": -0.0967, "mean_absolute_difference_as_percent_of_the_mean_size": 3.2, "mean_absolute_difference_in_changes_between_members_as_percent_of_their_mean_size": 3.3}, "r²SCAN-D4 against ωB97M-V": {"on_each_member's_sign": {"agree": 3, "disagree": 0}, "on_each_pair's_order": {"agree": 3, "disagree": 0}, "mean_difference": -0.107, "mean_absolute_difference_as_percent_of_the_mean_size": 4.0, "mean_absolute_difference_in_changes_between_members_as_percent_of_their_mean_size": 7.7}, "B2GP-PLYP-D3(BJ) against ωB97M-V": {"on_each_member's_sign": {"agree": 3, "disagree": 0}, "on_each_pair's_order": {"agree": 3, "disagree": 0}, "mean_difference": -0.133, "mean_absolute_difference_as_percent_of_the_mean_size": 10.0, "mean_absolute_difference_in_changes_between_members_as_percent_of_their_mean_size": 26.5}}}]}